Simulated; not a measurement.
{"formula": "LaY2Mg3RhIr2", "space_group": "Amm2", "property": "electric field gradients and quadrupole couplings", "method": {"name": "r²SCAN", "program": "dft", "known_error": "These runs use's own PAW data, which differ from the ground state's."}, "notes": ["The gradients are for atoms at rest. Vzz is the tensor's principal value of largest size. A coupling is the size of eQVzz/h, for the isotope's tabulated quadrupole moment Q (Stone, IAEA, INDC(NDS)-0833, 2021). A site's number counts its element's sites in the structure's order.", "Spin–orbit coupling is left out, which can move the gradients at and beside Ir. In our tests it moved some heavy elements' by next to nothing, and Bi's in Bi₂Se₃ by over half."], "caution": "Some of these results are doubtful; see the notes after them.", "values": {"sites": {"La": {"Vzz_1e21_V_per_m2": -2.35, "asymmetry": 0.59, "isotope": "139La", "quadrupole_coupling_size_MHz": 11.7, "highest_NQR_line_MHz": 2.42}, "Y": {"Vzz_1e21_V_per_m2": 3.46, "asymmetry": 0.8}, "Mg1": {"Vzz_1e21_V_per_m2": 0.54, "asymmetry": 0.77, "isotope": "25Mg", "quadrupole_coupling_size_MHz": 2.61, "highest_NQR_line_MHz": 0.718}, "Mg2": {"Vzz_1e21_V_per_m2": -0.95, "asymmetry": 0.25, "isotope": "25Mg", "quadrupole_coupling_size_MHz": 4.57, "highest_NQR_line_MHz": 1.36}, "Rh": {"Vzz_1e21_V_per_m2": null}, "Ir": {"Vzz_1e21_V_per_m2": 15.3, "asymmetry": 0.78, "Vzz_axis": "along a", "isotope": "191Ir", "quadrupole_coupling_size_MHz": 302, "highest_NQR_line_MHz": 166}}}, "structure": {"cell": {"a": 4.088, "b": 12.667, "c": 7.343}, "sites": [["La", "2a", 0, 0, 0], ["Y", "4d", 0, 0.2063, 0.3755], ["Mg", "2b", 0.5, 0, 0.3458], ["Mg", "4e", 0.5, 0.1233, 0.6988], ["Rh", "2a", 0, 0, 0.5775], ["Ir", "4e", 0.5, 0.1698, 0.0799]], "relaxed_in": "r²SCAN", "starting_structure": "a calculated one from the Open Quantum Materials Database"}, "ground_state": {"method": "r²SCAN", "program": "dft", "energy_above_hull_meV_per_atom": 13, "magnetic_order": "none"}, "notes_on_the_results": {"notes": ["In 10²¹ V/m², Vzz comes out as −0.35 (asymmetry 0.22) at Rh. That isn't given as a value, since it changes much with the k-points.", "By Löwdin's projections in the DFT code, Ir's d orbitals hold 8.37 electrons, and dxy + dx²−y² − (dxz + dyz)/2 − dz² is +0.03, with z along the axis of Vzz. These counts move charge from anions to cations, so they compare only between sites with like neighbours, and to about 0.03 electron. A positive imbalance makes Vzz more positive, but uneven p orbitals, which aren't counted, often outweigh it.", "The gradient at Ir is less sure than the known error says.", "At La, Y, Mg1 and Mg2, a coarser mesh of k-points may change the gradient by up to a quarter, or by 0.04 × 10²¹ V/m² where it is small."]}, "run_times": {"this_property": ["r²SCAN single point with electric field gradients (9 atoms, 2,112 k-points): 6.2 min on 4 vCPUs (Intel Xeon).", "r²SCAN single point with electric field gradients on a coarser k-mesh as a check (9 atoms, 960 k-points): 1.7 min on 4 vCPUs (Intel Xeon).", "r²SCAN single point (9 atoms, 448 k-points): 39 s on 4 vCPUs (AMD EPYC).", "Together these used 34 vCPU-minutes."]}}